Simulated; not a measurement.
{"formula": "B", "space_group": "Pnnm", "property": "point defect", "of": {"defect": "interstitial Li"}, "method": {"name": "r²SCAN supercell at one k-point, searched from several starting structures in PBEsol, corrected for its size, and set against HSE06's band edges", "program": "VASP 6.6.1, with our DFT code for the band edges and the permittivity, and pydefect 0.10.1 for the correction", "known_error": "This sort of defect wasn't checked systematically, but donors' levels deeper than 0.1 eV were 0.4 eV from measured ones on average, and anion vacancies' 0.6 eV; formation energies were 0.5 eV off for Schottky and Frenkel pairs, nearly all in halides, and a like calculation of neutral oxygen vacancies was 0.8 eV off."}, "notes": ["Charges from +1 to −1 were calculated, in a supercell of 112 atoms whose images lie 10.1 Å apart. There, at one mean-value k-point, away from Γ, VASP relaxed eight defect structures with PBEsol, and then, with r²SCAN, the best at each charge that the defect held. A relaxation stops, often at its first step in the second functional, once it is predicted to gain under 4 meV more in the first or 8 meV in the second, and that gain is counted. One that runs out of steps may have up to 50 meV left. The size correction (after Kumagai and Oba) uses a static permittivity of 9 to 21 by axis.", "Only its likeliest places were calculated, so a lower one may have been missed. Only the nearest neighbours are listed, so longer bonds may be left out.", "The remaining notes are on the crystal's structure and ground state.", "A real form can lie above another if it is made at high pressure or temperature. DFT can also misrank two forms, as r²SCAN puts rutile above anatase, and hcp Co above bcc.", "The gap in r²SCAN is typically 20 to 30% too narrow, by our tests."], "caution": "Some of these results are doubtful; see the notes after them.", "values": {"host_band_gap_eV": 2.21, "stable_charges": [1, 0], "transition_levels": [{"charges": "+1/0", "above_valence_band_eV": 2.17, "below_conduction_band_eV": 0.04, "kind": "shallow donor"}], "formation_energy_with_fermi_level_at_valence_band_top_eV": {"+1": 0.75, "0": 2.92}, "formation_energy_with_fermi_level_in_mid_gap_eV": 1.85, "growth_for_these_energies": {"favours_the_defect": "most", "chemical_potentials_from_elements_at_0_K_eV": {"Li": -1.37}, "in_equilibrium_with": ["the phases into which the crystal would decompose, in its place", "solid LiB₁₅ (structure by analogy)"]}}, "structure": {"cell": {"a": 5.032, "b": 5.6, "c": 6.935}, "sites": [["B", "4g", 0.1479, 0.2292, 0], ["B", "4g", 0.3302, 0.9807, 0], ["B", "4g", 0.3357, 0.4924, 0], ["B", "8h", 0.1531, 0.4072, 0.2081], ["B", "8h", 0.1606, 0.7192, 0.1253]], "relaxed_in": "r²SCAN", "starting_structure": "a calculated one from the Materials Project"}, "ground_state": {"method": "r²SCAN", "program": "our DFT code", "energy_above_hull_meV_per_atom": 29, "magnetic_order": "none"}, "notes_on_the_results": {"notes": ["Aligned by the mean electrostatic potential, HSE06's valence-band top lies 0.44 eV below r²SCAN's, and its conduction-band bottom 0.16 eV above r²SCAN's, whose gap is 1.61 eV with the supercell's settings. Unless it is said below, a deep level stays put while those edges move, so its depth changes by that edge's shift.", "The level (+1/0) is shallow: no deeper state of its electron was found by a search that began in PBEsol, and a hydrogen-like model with a calculated band mass of 0.51 free-electron masses binds it by roughly 0.043 eV.", "At a charge of +1, it has 12 B at 1.97 to 2.37 Å.", "These energies put the crystal 29 meV per atom above its competing phases of other formulas, which is within the functional's error, so it is taken as level with them, which narrows the chemical potentials' range or fixes them. From its element at 0 K, whatever else that would form, it costs 1.37 eV less.", "With the Fermi level at the valence-band top, the formation energy is 6.05 eV at a charge of −1. By these runs that charge is never stable, and in a larger cell the defect may not keep it.", "The remaining notes are on the crystal's structure and ground state.", "Another structure of this formula, a measured one (COD 9017847) in space group R-3m, lies 29 meV per atom below the crystal."]}, "run_times": {"this_property": ["Our DFT code, r²SCAN single point (28 atoms, 48 k-points): 5 s on 4 vCPUs (AMD EPYC).", "Our DFT code, HSE06 single point with band energies (28 atoms, 54 k-points, bands at 7 k-points): 84 s on 16 vCPUs (AMD EPYC).", "Our DFT code, r²SCAN single point with band energies (28 atoms, 108 k-points, bands at 4 k-points): 21 s on 4 vCPUs (AMD EPYC 7R43).", "Our DFT code, r²SCAN DFPT Γ-point phonons, permittivity and Born charges with their ground state (28 atoms, 72 k-points, further k-points of its own for the field's response): 5 s on one H100 GPU.", "pydefect, finite-size charge corrections, 8 runs: 2 s each on 4 vCPUs (Intel Xeon), summing to 16 s.", "Its runs, timed or not, include those on the perfect crystal, and any on an element, but not those behind its hull of competing phases."]}}